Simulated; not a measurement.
{"formula": "Bi5Fe2O12", "space_group": "C2/m", "property": "band gap and magnetic moments under pressure", "method": {"name": "r²SCAN+U (U = 2.5 eV on Fe), from cells of slightly less and more volume with the shape and atoms relaxed, at 0 K", "program": "dft", "known_error": "In our tests of r²SCAN on nine mostly stiff crystals without moments, the gap's dE/d ln V was on average 1.0 eV from the measured one and its dE/dP 7 meV per GPa, though a soft crystal's error per GPa can be many times that, and those tests say nothing of a magnet's slopes."}, "notes": ["The remaining notes are on the crystal's structure and ground state.", "The ground state's band edges weren't searched for again with spin–orbit coupling, so its gap with that may be too wide. The ground state's two gaps alone don't show whether spin–orbit coupling has inverted the bands.", "In our tests on oxides, the gap in r²SCAN with a U missed measured ones by 0.5 eV on average, and was about as often too wide as too narrow.", "r²SCAN+U can choose the wrong magnetic order, or give one to a crystal that really has none."], "caution": "Some of these results are doubtful; see the notes after them.", "structure": {"cell": {"a": 12.532, "b": 6.088, "c": 7.127, "beta": 107.95}, "sites": [["Bi", "2a", 0, 0, 0], ["Bi", "4i", 0.3166, 0, 0.6623], ["Bi", "4i", 0.3124, 0, 0.1508], ["Fe", "4h", 0, 0.2348, 0.5], ["O", "4i", -0.0008, 0, 0.3053], ["O", "4i", 0.5007, 0, 0.6867], ["O", "8j", 0.1325, 0.235, 0.0721], ["O", "8j", 0.1665, 0.2698, 0.5896]], "relaxed_in": "r²SCAN+U (U = 2.5 eV on Fe)", "starting_structure": "a calculated one from the Alexandria database"}, "values": {"gap_slope_with_pressure_meV_per_GPa": 13.3, "gap_slope_with_log_volume_eV": -1.77, "least_direct_gap_slope_with_log_volume_eV": -1.84, "log_moment_slope_with_log_volume": 0.07, "hydrostatic_bulk_modulus_GPa": 133}, "ground_state": {"method": "r²SCAN+U", "program": "dft", "energy_above_hull_meV_per_atom": 55, "band_gap_eV": 0.12, "band_gap_with_spin_orbit_eV": 0.13, "magnetic_order": "antiferromagnetic"}, "notes_on_the_results": {"notes": ["With 1% less and more volume (steps of 0.01 in ln V), and the shape and atoms relaxed, in the same magnetic order, the pressure changes by +1.38 and −1.28 GPa, which is a bulk modulus of 133 GPa. Each 1% of volume changes a by 0.32%, b by 0.34% and c by 0.34%, and the angles too.", "The r²SCAN+U gap changes by +18 meV when squeezed and by −18 meV when stretched, so dE/d ln V is −1.77 eV and dE/dP is 13.3 meV per GPa.", "The least direct gap changes by +18 meV when squeezed and by −18 meV when stretched, so its dE/d ln V is −1.84 eV and its dE/dP is 13.8 meV per GPa.", "The integral of the spin density's size, which is 0.52 μB per atom, changes by −0.08% when squeezed and by +0.06% when stretched, so d ln m/d ln V is 0.07.", "Spin–orbit coupling may invert the bands, and these values, which leave it out, could then be far off.", "The remaining notes are on the crystal's structure and ground state.", "In its magnetic order, a distortion shifts atoms by up to 0.06 Å, which is averaged out in the structure that is given."]}, "run_times": {"this_property": ["r²SCAN+U relaxation in a fixed cell, 9 runs (76 atoms, 45 k-points, spin-polarised): from 3.1 min (1 step) to 45 min (13 steps) on 16 vCPUs, summing to 2.8 h.", "r²SCAN+U single point with band energies, 3 runs (76 atoms, 45 k-points, bands at 83 k-points, spin-polarised): 12 to 14 min each on 16 vCPUs, summing to 39 min.", "Together these used 56 vCPU-hours."]}}